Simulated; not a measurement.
{"molecule": "Rh(hfac)(C2H4)", "what": "The cross section and rate for the ionisation of (ethylene)(hexafluoroacetylacetonato)rhodium by electrons, with its polarisability, in the gas", "formula": "C7H5F6O2Rh", "ligands": {"hfac": "hexafluoroacetylacetonato", "C2H4": "ethylene"}, "about": "Each species is calculated as one molecule in vacuum, in its lowest form found. Molecules are chosen to fill series, and some have never been made.", "series": ["The ions of Rh(C2H4)X, in the gas", "The ions of Rh(hfac)L (L neutral), in the gas", "The ions of Rh(hfac)(C2H4)ₙ, in the gas"], "method": {"structure": "The lowest form found of the neutral, a singlet, from starts that the learned potential OrbMol-v2 proposed. It was relaxed in ωB97X-D3(BJ), in PySCF.", "cross_section": "The binary-encounter-Bethe (BEB) model of Kim and Rudd (Phys. Rev. A 50, 3954), a formula with no fitted constant, on the binding and kinetic energies of Hartree–Fock orbitals from PySCF 2.15.1. Those are in def2-TZVP. The level with the largest share (99%) of the orbital that ωB97X-D3(BJ)'s ion lacks is moved to ωB97M-V's vertical ionisation energy, as is any that lies above that, and the others keep Hartree–Fock's energies, which are often too deep. The rates depend strongly on those levels, so they're rougher than the peak. It's the total over all the ions that a collision gives, but leaves out excitation followed by autoionisation. Orbitals of like energies are listed together. Atoms beyond Ne have that basis uncontracted, and SBKJC core potentials, after Huo and Kim (Chem. Phys. Lett. 319, 576). Ionisation from those cores is left out.", "on_G₀W₀'s_levels": "The same sum, on ωB97X-D3(BJ)'s orbitals in that basis, with their binding energies from PySCF's G₀W₀ (density-fitted, by analytic continuation), and with no level moved. Each estimates a band of the photoelectron spectrum, without spin–orbit coupling, though beyond about 20 eV a real band often breaks up into satellites. Levels that DFT puts deeper than 40 eV only keep DFT's energies, and are marked so. A level's make-up is Löwdin's, in the free atoms' orbitals.", "dipole_and_polarisability": "ωB97M-V without its VV10 term, in PySCF, with all electrons in x2c-TZVPPall and diffuse functions. The polarisability is the electronic part alone, from the dipole in small static fields."}, "checks_against_measurements": ["On 1 measured peak cross section of a transition metal's compound, BEB on Hartree–Fock's levels is off by 0.30 Å² (2.0%), but that is too few to judge. BEB on G₀W₀'s levels is off by 9.7%.", "The rates, and the cross sections away from the peak, aren't checked.", "On 23 measured first photoelectron bands of transition metals' compounds (mostly closed shells), G₀W₀ is off by a mean of 0.25 eV (2.6%) and at most 0.7 eV, which passes the limit of 5% that was set beforehand. Their deeper levels aren't checked.", "On 16 measured polarisabilities (of hydrides, halides, three metallocenes and OsO4), ωB97M-V is off by a mean of 0.31 Å³ (3.6%), which passes the limit of 6% that was set beforehand, as do its trends. It had no case like this one, so this counts as unchecked."], "vertical_ionisation_energy_eV": {"ωB97M-V": 8.1, "PBE0-D3(BJ)": 7.99, "r²SCAN-D4": 7.91, "B2GP-PLYP-D3(BJ)": 8.24}, "Hartree–Fock_orbitals_[binding_eV,kinetic_eV,electrons]": [[10.0, 52.5, 2], [10.0, 71.0, 2, "moved to the ionisation energy"], [10.7, 67.6, 2], [11.2, 58.9, 2], [11.6, 43.6, 2], [11.9, 71.0, 2], [13.5, 64.0, 2], [14.3, 29.9, 2], [14.5, 62.3, 2], [15.9, 54.0, 2], [16.5, 45.2, 4], [16.8, 49.5, 2], [17.2, 68.6, 2], [17.9, 33.4, 2], [18.0, 94.6, 4], [18.5, 86.9, 8], [18.6, 69.1, 2], [19.2, 72.0, 2], [19.7, 83.6, 6], [20.0, 71.9, 2], [21.0, 59.3, 2], [21.3, 66.4, 2], [22.3, 34.0, 2], [22.8, 74.9, 8], [23.8, 60.6, 2], [24.9, 68.1, 2], [27.1, 69.0, 2], [28.3, 64.2, 2], [28.6, 39.5, 2], [30.1, 50.0, 2], [38.8, 71.2, 4], [44.8, 105.1, 8], [47.4, 91.1, 4], [64.0, 64.8, 6], [101.4, 43.1, 2], [307.7, 435.9, 10], [313.7, 436.5, 4], [560.5, 794.4, 4], [717.0, 1013.4, 12]], "BEB_cross_section_Å²": {"10 eV": 0.242, "12 eV": 0.863, "15 eV": 2.39, "20 eV": 5.74, "30 eV": 13.2, "50 eV": 21.2, "70 eV": 24.2, "100 eV": 25.3, "200 eV": 22.3, "500 eV": 14.2, "1000 eV": 8.96}, "its_peak": {"eV": 100, "Å²": 25.3}, "BEB_rate_coefficient_for_Maxwellian_electrons_m³_per_s": {"kT = 2 eV": {"value": 4.9e-16, "with_the_methods'_highest_and_lowest_ionisation_energies": [4.7e-16, 5.2e-16]}, "kT = 3 eV": {"value": 3.6e-15, "with_the_methods'_highest_and_lowest_ionisation_energies": [3.5e-15, 3.7e-15]}, "kT = 5 eV": {"value": 2.3e-14, "with_the_methods'_highest_and_lowest_ionisation_energies": [2.3e-14, 2.4e-14]}, "kT = 10 eV": {"value": 1.3e-13, "with_the_methods'_highest_and_lowest_ionisation_energies": [1.3e-13, 1.3e-13]}}, "on_G₀W₀'s_levels": {"G₀W₀_levels_[binding_eV,kinetic_eV,electrons,make-up]": [[8.1, 69.9, 2, "85% Rh 4d"], [8.5, 69.6, 2, "72% Rh 4d"], [9.2, 61.4, 2, "61% Rh 4d, 27% C 2p"], [9.2, 77.8, 2, "85% Rh 4d"], [10.1, 50.1, 2, "45% C 2p, 33% Rh 4d"], [10.9, 47.9, 2, "62% C 2p, 28% O 2p"], [12.0, 58.6, 2, "44% C 2p, 26% O 2p"], [12.5, 64.4, 2, "49% O 2p"], [13.3, 30.0, 2, "51% C 2p, 44% H 1s"], [14.3, 66.2, 2, "50% O 2p, 27% F 2p"], [14.9, 71.4, 4, "48% F 2p, 22% C 2p"], [15.1, 39.2, 2, "59% C 2p, 21% H 1s"], [15.3, 81.3, 2, "71% F 2p"], [15.5, 95.7, 4, "98% F 2p"], [16.0, 67.2, 2, "51% F 2p, 24% C 2p"], [16.0, 85.9, 6, "84% F 2p"], [16.4, 47.3, 2, "40% C 2p, 28% F 2p"], [16.5, 68.6, 2, "61% F 2p"], [16.9, 67.3, 2, "61% F 2p"], [17.0, 77.1, 6, "82% F 2p"], [17.4, 59.8, 2, "42% O 2p, 31% C 2p"], [18.5, 57.0, 2, "39% O 2p"], [18.6, 62.8, 2, "34% F 2p, 34% C 2p"], [20.0, 47.3, 2, "25% C 2s, 24% H 1s"], [20.2, 64.5, 2, "51% F 2p"], [20.5, 75.6, 6, "70% F 2p"], [21.1, 60.7, 2, "43% F 2p, 38% C 2p"], [22.1, 71.6, 2, "47% F 2p, 23% C 2p"], [23.8, 70.7, 2, "35% F 2p, 22% C 2s"], [24.6, 40.3, 2, "62% C 2s, 20% H 1s"], [24.7, 64.7, 2, "30% C 2p, 26% C 2s"], [25.6, 50.9, 2, "48% C 2s, 30% C 2p"], [32.8, 72.2, 4, "57% O 2s"], [38.3, 105.4, 8, "82% F 2s"], [41.0, 89.3, 4, "68% F 2s, 21% C 2s"], [56.2, 65.3, 4, "100% Rh 4p", "DFT's"], [56.9, 65.0, 2, "98% Rh 4p", "DFT's"], [89.8, 43.8, 2, "98% Rh 4s", "DFT's"], [281.4, 435.5, 10, "99% C 1s", "DFT's"], [286.9, 435.9, 4, "100% C 1s", "DFT's"], [524.4, 793.8, 4, "100% O 1s", "DFT's"], [675.1, 1012.8, 12, "100% F 1s", "DFT's"]], "BEB_cross_section_Å²": {"10 eV": 0.557, "12 eV": 1.7, "15 eV": 3.82, "20 eV": 8.79, "30 eV": 17.8, "50 eV": 26.7, "70 eV": 29.8, "100 eV": 30.5, "200 eV": 26.4, "500 eV": 16.6, "1000 eV": 10.4}, "its_peak": {"eV": 94, "Å²": 30.6}, "BEB_rate_coefficient_for_Maxwellian_electrons_m³_per_s": {"kT = 2 eV": 8.7e-16, "kT = 3 eV": 5.9e-15, "kT = 5 eV": 3.5e-14, "kT = 10 eV": 1.8e-13}, "agreement": "Its first level, at 8.11 eV, is within 1% of ωB97M-V's vertical ionisation energy without its spin–orbit shift. Its peak is 21% above that on Hartree–Fock's levels, and its rate at kT = 3 eV is 65% above theirs."}, "in_ωB97M-V": {"dipole_moment_D": 2.27, "mean_polarisability_Å³": 20.0}, "atoms_in_ωB97X-D3(BJ)_Å": "Rh 0.000 0.000 0.000; F -5.006 0.052 -1.646; C -3.843 0.721 -1.648; F -3.468 0.894 -2.924; F -4.062 1.931 -1.110; C -2.736 -0.014 -0.862; O -1.644 0.617 -0.891; C -3.043 -1.226 -0.232; C -2.105 -1.958 0.509; C -2.549 -3.279 1.175; F -2.426 -3.183 2.508; F -3.825 -3.593 0.900; F -1.776 -4.291 0.756; O -0.898 -1.677 0.727; H -4.054 -1.615 -0.323; C 0.795 1.938 -0.071; C 1.156 1.242 -1.230; H 1.516 2.065 0.747; H -0.025 2.665 -0.087; H 0.625 1.414 -2.172; H 2.163 0.818 -1.332", "run_times": ["ωB97X-D3(BJ) relaxations of a neutral species, with its vibrations, and its single points in four functionals and with spin–orbit coupling, and its ions at that structure, its Hartree–Fock orbitals and its dipole in small fields, in PySCF (21 atoms): 3,940 s on 16 vCPUs (AMD EPYC).", "ωB97X-D3(BJ) single points of a neutral and its cation, with the neutral's Hartree–Fock orbitals and G0W0 levels, in PySCF (21 atoms): 801 s on 32 vCPUs (AMD EPYC)."]}